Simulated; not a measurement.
{"material": "amorphous SiO₂/largely crystalline HfO₂ with an oxide layer of 50% Al and 50% Ti, at 3.6×10¹⁴ cations/cm²", "family": "thinner and thicker dipole layers between amorphous silica and largely crystalline hafnia", "design": {"dopant": "Al", "codopant": "Ti", "share": 50, "cations": 4}, "added_cations_1e14_per_cm2": {"Al": 1.81, "Ti": 1.81}, "method": "Learned potentials made this structure. NEP89 quenched the two films, and PET-MAD relaxed them, and then, with every mass set to 25 u, melted the middle of the stack at 5000 K, held it at 3200 K for 4.5 ps, cooled it to 1400 K in 9 ps and then to 100 K, and relaxed it. r²SCAN at 500 eV (PAW, Γ point, dipole correction) then relaxed it for up to 12 steps, towards 0.12 eV/Å. Atoms tagged 0 stayed where the potentials put them, and those tagged 2 moved as one body. The undoped stacks' and crystalline oxides' values were calculated beforehand in the DFT code, with the same PAW files. A threshold shift is the vacuum step of a blank, which is the same stack with a layer of HfO₂, less this stack's. The blank's layer has as many cations as this one. What HSE06 adds to the blank is taken from a blank with eight. No cell was tested for whether bonds still join the silica to the hafnia.", "check_against_measurements": "At this dose the method failed its check. With La, Al and Y, mean shifts from the blank were 0.165 V off, where predicting no shift gives 0.166, though the three came out in the measured order. From the stack with no layer, which wasn't the check's zero, they were 0.05 V off. The measured values were interpolated or scaled from other doses, and the other elements and quantities are unchecked at this one. Measured with Al alone, in other stacks: +40 mV for each 10¹⁴/cm² (Suarez-Segovia et al., IEEE Electron Device Letters), and +0.12 V for 0.56 nm of its oxide (Zheng et al., IEEE Transactions on Electron Devices, 2022). Measured with Ti alone, in other stacks: about +0.25 V for 1 nm of its oxide (Maeng et al., Applied Physics Letters 96, 082905, 2010).", "limits": "There is no silicon channel, gate metal or fixed charge, and the layer was put at the interface by hand. The potentials have no explicit long-range electrostatics. PET-MAD's energies favour large dipoles more than r²SCAN's do, so it probably exaggerates differences between layers. The slab's free faces can set its gap. The melt's height is fixed by an assumed volume for each oxide, which the added thickness mostly repeats.", "note": "This is one small glass. Its step scatters from glass to glass by 0.6 to 1.2 V, depending on the layer, so only the mean of many is a prediction. A state's shares are as the DFT code divides it among the atoms, and another division would give other shares.", "zero_of_the_shifts": "The blank only adds HfO₂ to HfO₂, which should shift nothing, yet its vacuum step lies 0.21 ± 0.05 V from that of the stack with no layer, for an unknown cause. So the zero of these shifts is unsure by about that much, and those from the blank were mostly more negative than the measured ones.", "threshold_shift_of_all_cells_V": {"mean": 0.027, "standard_error": 0.071, "cells": 127, "mean_from_the_stack_with_no_layer": 0.244}, "r2SCAN": {"vacuum_step_hafnia_less_silica_eV": -1.122, "slab_gap_eV": 3.559, "highest_filled_state_shares": {"O": 0.96, "Si": 0.0, "Hf": 0.04, "Al": 0.0, "Ti": 0.0}, "lowest_empty_state_shares": {"O": 0.21, "Si": 0.0, "Hf": 0.04, "Al": 0.0, "Ti": 0.75}, "threshold_shift_V": -0.221, "largest_force_left_eV_per_angstrom": 0.114, "dopants": {"Al": {"effective_coordination_number": 4.43, "oxygen_bond_angstrom": 1.813, "share_of_its_oxygens_on_Si": 0.22, "share_of_its_oxygens_on_Hf": 0.89}, "Ti": {"effective_coordination_number": 3.91, "oxygen_bond_angstrom": 1.834, "share_of_its_oxygens_on_Si": 0.29, "share_of_its_oxygens_on_Hf": 0.57}}, "Si_O_Si_bridges": 44, "oxygens_on_one_Si": 8, "O_O_bonds": 0}, "structure_from_the_learned_potentials": {"cell_angstrom": [10.5, 10.5, 28.0], "elements": "O O O O O Si Si O Si Si Si O Si Si O O O Si O Si Si O O Si Si Si O O O O O Si O O O O O O O O Si O O O Si O O O O O O O O Si O O O Si Si O Si Si Si O Si O Si O O O O O Hf O O O Hf O Hf O O O O O O O Hf O O O Hf Hf O O O O Hf O O O O O O Hf Hf O Hf O Hf O O Hf O O Hf Hf O O Hf O Hf O Hf O Hf O Hf O O Hf O Hf O O Hf O O O O O O O Hf Hf O O O Al Ti Ti O O O O Al", "tags": "10101100000011110010110100110001001100111010000101011100101101001011011021122222121211221221222121211111111222211122211221121112221212122121121111111111111", "positions_angstrom": [[9.941, 7.695, 10.992], [6.463, 9.793, 5.381], [8.447, 6.06, 12.395], [7.145, 3.904, 5.761], [7.089, 3.879, 11.928], [9.436, 0.764, 9.18], [5.062, 9.721, 6.219], [4.737, 3.018, 6.305], [2.286, 0.317, 6.298], [1.471, 7.931, 7.567], [6.609, 5.971, 8.654], [3.157, 4.156, 8.035], [3.355, 5.079, 11.454], [9.894, 6.859, 12.387], [1.282, 8.083, 9.14], [3.82, 6.638, 11.796], [5.326, 6.929, 8.279], [5.747, 4.28, 6.496], [3.2, 8.183, 13.541], [3.699, 2.698, 7.494], [0.523, 8.72, 10.39], [5.513, 2.422, 13.492], [3.79, 0.089, 5.662], [6.351, 3.796, 13.382], [8.681, 3.822, 6.329], [6.807, 9.943, 8.648], [10.24, 10.088, 9.995], [4.354, 9.091, 11.259], [4.597, 8.189, 6.109], [6.177, 4.528, 8.047], [0.676, 4.201, 8.673], [3.998, 2.537, 10.204], [8.748, 3.639, 7.949], [8.982, 10.395, 5.441], [2.827, 4.604, 12.893], [6.848, 5.905, 10.239], [1.889, 9.407, 7.01], [8.011, 6.479, 7.933], [9.829, 2.175, 9.865], [7.796, 0.664, 9.164], [2.114, 4.157, 9.262], [4.516, 2.015, 8.713], [5.39, 5.065, 13.621], [9.978, 0.842, 7.658], [9.97, 1.032, 6.042], [5.452, 10.163, 7.758], [8.366, 7.775, 5.618], [2.379, 2.752, 10.052], [2.732, 6.909, 7.315], [1.763, 8.769, 11.482], [0.962, 0.732, 5.434], [7.245, 6.788, 15.057], [4.445, 4.041, 10.782], [3.211, 8.188, 11.893], [9.45, 2.54, 5.682], [2.49, 1.681, 7.172], [6.177, 0.16, 12.298], [7.912, 9.303, 5.96], [5.958, 9.254, 11.518], [6.553, 9.13, 10.017], [9.066, 6.73, 6.673], [7.86, 5.097, 11.216], [4.341, 6.862, 6.97], [4.889, 5.607, 6.065], [4.936, 1.12, 12.752], [9.337, 5.275, 5.991], [9.732, 3.654, 9.216], [4.284, 1.461, 11.311], [0.046, 7.358, 7.003], [2.292, 5.386, 10.274], [9.14, 4.62, 10.357], [7.828, 9.237, 7.593], [9.624, 9.427, 21.079], [1.128, 3.154, 14.588], [4.942, 1.11, 16.932], [0.237, 0.677, 20.8], [6.956, 7.677, 22.17], [5.804, 2.427, 22.61], [4.365, 2.425, 21.09], [2.996, 9.419, 22.552], [2.027, 6.839, 18.014], [0.552, 5.928, 22.616], [0.657, 0.002, 14.018], [5.805, 5.93, 22.61], [6.956, 2.628, 18.62], [9.763, 2.363, 18.951], [6.956, 4.178, 22.176], [2.995, 5.922, 22.564], [4.331, 5.93, 18.949], [0.238, 4.175, 20.803], [9.622, 2.427, 21.082], [2.956, 4.495, 18.409], [2.959, 0.676, 20.605], [5.485, 4.175, 20.794], [2.996, 2.418, 22.568], [3.819, 0.416, 13.655], [9.623, 5.927, 21.078], [4.047, 2.671, 18.834], [0.553, 2.424, 22.619], [0.909, 8.466, 15.6], [8.187, 9.552, 14.942], [10.283, 5.371, 14.947], [2.214, 5.844, 15.002], [5.506, 2.851, 17.397], [0.535, 2.798, 16.356], [2.906, 10.116, 16.383], [8.408, 5.21, 15.544], [5.486, 7.673, 20.784], [4.367, 5.923, 21.089], [2.962, 7.663, 20.604], [8.243, 2.431, 22.548], [8.534, 7.627, 18.45], [1.569, 9.688, 18.69], [9.224, 5.802, 19.019], [1.704, 7.672, 22.189], [1.703, 4.172, 22.195], [8.212, 4.177, 20.591], [0.622, 5.888, 12.574], [3.93, 6.27, 14.134], [8.212, 0.681, 20.59], [6.953, 0.678, 22.173], [7.007, 4.912, 17.204], [3.383, 0.515, 18.062], [8.244, 9.428, 22.54], [2.471, 9.825, 14.581], [4.057, 9.273, 18.932], [0.093, 0.494, 18.436], [2.96, 4.165, 20.611], [0.554, 9.425, 22.617], [4.369, 9.424, 21.082], [1.303, 4.463, 17.279], [1.705, 0.673, 22.191], [10.154, 0.608, 16.464], [0.24, 7.678, 20.795], [8.438, 3.882, 18.522], [5.805, 9.427, 22.603], [8.244, 5.931, 22.542], [9.406, 9.395, 18.886], [8.214, 7.675, 20.588], [4.571, 7.085, 15.778], [6.682, 7.704, 17.971], [5.483, 0.677, 20.788], [0.86, 6.557, 16.37], [5.491, 6.317, 17.298], [1.687, 1.747, 17.757], [7.474, 3.804, 14.534], [9.226, 3.622, 16.663], [1.223, 4.788, 13.86], [10.057, 9.696, 15.134], [7.733, 8.103, 13.973], [9.398, 6.964, 16.753], [9.571, 7.97, 13.562], [6.54, 8.166, 12.553], [4.285, 4.43, 16.894], [2.575, 8.245, 18.906]]}, "structure_after_r2SCAN": {"cell_angstrom": [10.5, 10.5, 28.0], "elements": "O O O O O Si Si O Si Si Si O Si Si O O O Si O Si Si O O Si Si Si O O O O O Si O O O O O O O O Si O O O Si O O O O O O O O Si O O O Si Si O Si Si Si O Si O Si O O O O O Hf O O O Hf O Hf O O O O O O O Hf O O O Hf Hf O O O O Hf O O O O O O Hf Hf O Hf O Hf O O Hf O O Hf Hf O O Hf O Hf O Hf O Hf O Hf O O Hf O Hf O O Hf O O O O O O O Hf Hf O O O Al Ti Ti O O O O Al", "tags": "10101100000011110010110100110001001100111010000101011100101101001011011021122222121211221221222121211111111222211122211221121112221212122121121111111111111", "positions_angstrom": [[10.042, 7.658, 11.01], [6.463, 9.793, 5.381], [8.488, 6.065, 12.363], [7.145, 3.904, 5.761], [7.12, 3.896, 11.939], [9.446, 0.752, 9.186], [5.062, 9.721, 6.219], [4.737, 3.018, 6.305], [2.286, 0.317, 6.298], [1.471, 7.931, 7.567], [6.609, 5.971, 8.654], [3.157, 4.156, 8.035], [3.362, 5.096, 11.497], [9.944, 6.823, 12.402], [1.317, 8.098, 9.142], [3.837, 6.657, 11.826], [5.326, 6.929, 8.279], [5.747, 4.28, 6.496], [3.259, 8.213, 13.607], [3.699, 2.698, 7.494], [0.578, 8.723, 10.408], [5.64, 2.444, 13.55], [3.79, 0.089, 5.662], [6.452, 3.838, 13.426], [8.681, 3.822, 6.329], [6.807, 9.943, 8.648], [10.254, 10.074, 10.002], [4.43, 9.106, 11.357], [4.597, 8.189, 6.109], [6.177, 4.528, 8.047], [0.676, 4.201, 8.673], [4.02, 2.555, 10.218], [8.748, 3.639, 7.949], [8.982, 10.395, 5.441], [2.882, 4.632, 12.959], [6.855, 5.908, 10.237], [1.889, 9.407, 7.01], [8.011, 6.479, 7.933], [9.841, 2.167, 9.863], [7.804, 0.661, 9.162], [2.117, 4.155, 9.274], [4.516, 2.015, 8.713], [5.469, 5.086, 13.685], [9.978, 0.842, 7.658], [9.97, 1.032, 6.042], [5.452, 10.163, 7.758], [8.366, 7.775, 5.618], [2.398, 2.75, 10.056], [2.732, 6.909, 7.315], [1.831, 8.8, 11.492], [0.962, 0.732, 5.434], [7.42, 6.861, 15.105], [4.446, 4.066, 10.796], [3.263, 8.212, 11.955], [9.45, 2.54, 5.682], [2.49, 1.681, 7.172], [6.258, 0.217, 12.285], [7.912, 9.303, 5.96], [6.039, 9.283, 11.555], [6.57, 9.136, 10.026], [9.066, 6.73, 6.673], [7.881, 5.106, 11.207], [4.341, 6.862, 6.97], [4.889, 5.607, 6.065], [5.028, 1.172, 12.778], [9.337, 5.275, 5.991], [9.738, 3.644, 9.212], [4.333, 1.514, 11.354], [0.046, 7.358, 7.003], [2.286, 5.367, 10.314], [9.148, 4.617, 10.34], [7.828, 9.237, 7.593], [9.711, 9.492, 21.255], [1.266, 3.2, 14.771], [5.097, 1.144, 17.142], [0.324, 0.742, 20.976], [7.043, 7.742, 22.346], [5.891, 2.492, 22.785], [4.452, 2.49, 21.266], [3.083, 9.484, 22.728], [2.13, 6.935, 18.14], [0.639, 5.993, 22.791], [0.809, 0.113, 14.184], [5.892, 5.996, 22.785], [7.034, 2.725, 18.85], [9.857, 2.446, 19.126], [7.044, 4.243, 22.351], [3.082, 5.987, 22.739], [4.41, 5.978, 19.113], [0.325, 4.241, 20.979], [9.709, 2.493, 21.258], [3.049, 4.526, 18.585], [3.046, 0.741, 20.78], [5.572, 4.24, 20.97], [3.083, 2.483, 22.744], [3.942, 0.444, 13.708], [9.71, 5.993, 21.254], [4.146, 2.714, 19.014], [0.64, 2.49, 22.795], [1.014, 8.54, 15.718], [8.384, 9.63, 15.02], [10.383, 5.406, 15.1], [2.304, 5.905, 15.089], [5.618, 2.898, 17.587], [0.634, 2.876, 16.525], [3.015, 10.244, 16.484], [8.498, 5.254, 15.665], [5.573, 7.739, 20.96], [4.454, 5.988, 21.265], [3.049, 7.728, 20.78], [8.33, 2.496, 22.723], [8.639, 7.687, 18.615], [1.685, 9.764, 18.843], [9.306, 5.861, 19.191], [1.792, 7.738, 22.365], [1.79, 4.237, 22.371], [8.299, 4.242, 20.766], [0.638, 5.821, 12.659], [4.014, 6.299, 14.2], [8.299, 0.746, 20.766], [7.04, 0.743, 22.349], [7.069, 4.931, 17.308], [3.488, 0.572, 18.211], [8.331, 9.493, 22.716], [2.601, 9.886, 14.687], [4.155, 9.335, 19.09], [0.204, 0.574, 18.638], [3.047, 4.23, 20.787], [0.641, 9.49, 22.792], [4.456, 9.489, 21.257], [1.402, 4.546, 17.434], [1.792, 0.738, 22.367], [10.266, 0.711, 16.656], [0.327, 7.743, 20.971], [8.531, 3.951, 18.683], [5.892, 9.492, 22.779], [8.331, 5.996, 22.718], [9.522, 9.459, 19.049], [8.302, 7.74, 20.764], [4.705, 7.068, 15.848], [6.795, 7.681, 18.107], [5.57, 0.742, 20.964], [0.971, 6.618, 16.498], [5.553, 6.339, 17.44], [1.796, 1.83, 17.939], [7.614, 3.907, 14.544], [9.31, 3.677, 16.82], [1.304, 4.817, 13.986], [10.207, 9.839, 15.332], [7.891, 8.193, 14.037], [9.524, 7.015, 16.927], [9.669, 7.948, 13.566], [6.685, 8.243, 12.603], [4.36, 4.462, 17.071], [2.676, 8.31, 19.075]]}, "run_times": ["melt and quench of 2 cells with the learned potential PET-MAD, 64 runs (155 atoms): 1,878 to 4,129 s each on 4 vCPUs (AMD EPYC, Intel Xeon).", "r²SCAN relaxation, 128 runs (155 atoms): 105 to 705 s each on 16 vCPUs (AMD EPYC, Intel Xeon).", "HSE06 single point, 4 runs (155 atoms): 358 to 824 s each on 16 vCPUs (AMD EPYC, Intel Xeon)."]}